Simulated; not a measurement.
{"formula": "LiBeB14", "space_group": "Imma", "property": "relaxed structure and formation energy", "method": {"name": "r²SCAN", "program": "dft", "known_error": "On alloys and other crystals with few anions or none in our tests, it missed measured formation enthalpies by 0.05 eV per atom and volumes by 1.5% on average. Its competing phases and elements may have used any of our builds. Put on one zero, their energies agreed within 0.13 meV per atom in nine of ten, but about one magnetic run in fifty ended in another state."}, "notes": ["A learned potential took the relaxation's first steps, and DFT finished it. No distortion of lower symmetry was looked for, except any that an order of spins or orbitals brings, so the crystal may be unstable against one.", "The hull is built from a list of measured and predicted phases of these elements, in the same method. Most of those were relaxed by a learned potential and then loosely by DFT, which in a few left the potential's cell as it was.", "The states at the Fermi level are averaged over about 0.1 eV.", "A label such as B1 counts that element's sites, in the structure's order.", "The formation energy is relative to bcc Li, hcp Be and α-rhombohedral B.", "Our list of phases has no other structure of this formula, so none was compared."], "structure": {"cell": {"a": 5.722, "b": 10.193, "c": 8.091}, "sites": [["Li", "4e", 0, 0.25, 0.6491], ["Be", "4c", 0.25, 0.25, 0.25], ["B", "8h", 0, 0.0887, 0.1688], ["B", "8h", 0, 0.161, 0.3723], ["B", "8h", 0, 0.1674, 0.9674], ["B", "16j", 0.1608, 0.0627, 0.8362], ["B", "16j", 0.2488, 0.0812, 0.4551]], "relaxed_in": "r²SCAN", "before_relaxation": {"source": "a calculated one from the Alexandria database", "space_group": "Imma", "cell": {"a": 5.725, "b": 10.213, "c": 8.112}, "sites": [["Li", "4e", 0, 0.25, 0.6498], ["Be", "4c", 0.25, 0.25, 0.25], ["B", "8h", 0, 0.0891, 0.1692], ["B", "8h", 0, 0.1612, 0.3723], ["B", "8h", 0, 0.1673, 0.9674], ["B", "16j", 0.1608, 0.0624, 0.8361], ["B", "16j", 0.2486, 0.0811, 0.4553]]}}, "values": {"formation_energy_eV_per_atom": -0.118, "energy_above_hull_meV_per_atom": 7, "cohesive_energy_eV_per_atom": 5.87, "band_gap_eV": 0.0, "states_at_fermi_level_per_eV_per_atom": 0.15, "unenhanced_sommerfeld_coefficient_mJ_per_K2_per_mol_of_atoms": 0.35, "density_g_per_cm3": 2.35, "volume_Å3_per_atom": 7.37, "magnetic_order": "none", "dimensions_of_bonding": 3, "is_polar": false, "nearest_neighbours_Å": {"B–B": 1.68, "Be–B": 1.96, "Li–B": 2.42}, "neighbours": {"Li": "16 B at 2.42 to 2.73 Å [4 more B at 3.13 Å]", "Be": "12 B (4 at 1.96, 4 at 2.28 and 4 at 2.39 Å) [4 more B at 2.83 Å]", "B1": "6 B (2 at 1.75, 3 at 1.80 and 1 at 1.82 Å) and 2 Be at 2.28 Å", "B2": "4 B (2 at 1.77, 1 at 1.80 and 1 at 1.81 Å), 2 Be at 1.96 Å and 1 Li at 2.42 Å", "B3": "6 B at 1.68 to 1.82 Å and 1 Li at 2.71 Å", "B4": "6 B at 1.73 to 1.84 Å and 2 Li at 2.60 and 2.73 Å", "B5": "6 B at 1.75 to 1.83 Å, 1 Be at 2.39 Å and 1 Li at 2.73 Å"}, "shortest_distances_of_other_pairs_Å": {"Be–Be": 2.86, "Li–Li": 3.29, "Li–Be": 3.53}, "lowest_mixture_of_other_formulas": [{"formula": "BeB7", "space_group": "Cm", "share_of_atoms": 0.5, "formation_energy_eV_per_atom": -0.092, "structure_is_from": "our own calculations"}, {"formula": "LiB6", "space_group": "Cmmm", "share_of_atoms": 0.389, "formation_energy_eV_per_atom": -0.181, "structure_is_from": "our own calculations"}, {"formula": "LiB15", "space_group": "Imma", "share_of_atoms": 0.111, "formation_energy_eV_per_atom": -0.086, "structure_is_by_analogy": true}], "energy_above_that_mixture_meV_per_atom": 7}, "notes_on_the_results": {"notes": ["The relaxed crystal is itself among the listed phases, one from Alexandria.", "No lower state came from starting with parallel or opposed spins.", "Its Fermi level lies about 0.6 eV below a gap of about 1.6 eV, with 2 holes between them for every 32 atoms."]}, "run_times": {"relaxation_and_ground_state": ["The learned potential PET-MAD, first guess at the structure, which DFT may not use (32 atoms): 17 s on 4 vCPUs (AMD EPYC).", "r²SCAN single point (32 atoms, 45 k-points, spin-polarised): 23 s on 4 vCPUs (Intel Xeon).", "r²SCAN single point, 9 runs: from 7 s (32 atoms, 144 k-points, light settings) to 24 s (64 atoms, 72 k-points, spin-polarised, light settings) on 16 vCPUs, summing to 2.1 min.", "r²SCAN relaxation (32 atoms, 192 k-points, 8 steps): 20 s on 16 vCPUs (Intel Xeon).", "r²SCAN single point with band energies (32 atoms, 192 k-points, bands at 182 k-points): 28 s on 16 vCPUs (Intel Xeon).", "Together these used 49 vCPU-minutes."]}}